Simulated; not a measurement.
{"formula": "Ag2CdSnSe2S2", "space_group": "Fmm2", "property": "point defect", "of": {"defect": "Se vacancy"}, "method": {"name": "HSE06 supercell at one k-point, with the atoms held where r²SCAN+rVV10 left them after a search in PBEsol, and corrected for its size", "program": "VASP 6.6.1, with our DFT code for the band gap and the permittivities, and pydefect 0.10.1 for the correction", "known_error": "Seven anion vacancies' levels were 0.5 eV from measured ones on average."}, "notes": ["Charges from +2 to 0 were calculated, in a supercell of 48 atoms whose images lie 11.1 Å apart. There, at one mean-value k-point, away from Γ, VASP relaxed seven defect structures with PBEsol, and then, with r²SCAN+rVV10, the best at each charge that the defect held. A relaxation stops, often at its first step in the second functional, once it is predicted to gain under 4 meV more in the first or 8 meV in the second, and that gain is counted. One that runs out of steps may have up to 50 meV left. The size correction (after Kumagai and Oba) uses a static permittivity of 9.5 to 10.8 by axis, from our DFT code's perturbation theory with r²SCAN. That functional gives this crystal a direct gap of only 0.35 eV, so the permittivity is a rough one, from a coarse k-mesh that avoids the points of high symmetry.", "The remaining notes are on the crystal's structure and ground state.", "r²SCAN+rVV10 puts Cu's and Ag's filled d levels too high, so such a compound's gap is typically 0.6 to 1.1 eV too narrow, and can close."], "caution": "Some of these results are doubtful; see the notes after them.", "structure": {"cell": {"a": 8.147, "b": 8.372, "c": 12.096}, "sites": [["Ag", "8b", 0.25, 0.25, 0], ["Cd", "4a", 0, 0, 0.2307], ["Sn", "4a", 0, 0, 0.7364], ["Se", "8c", 0, 0.2445, 0.8604], ["S", "8d", 0.2376, 0, 0.6143]], "relaxed_in": "r²SCAN+rVV10", "starting_structure": "a calculated one from the Open Quantum Materials Database"}, "values": {"host_band_gap_eV": 0.91, "stable_charges": [1, 0], "further_charges_may_be_stable": true, "transition_levels": [{"charges": "+1/0", "above_valence_band_eV": 0.06, "below_conduction_band_eV": 0.84}]}, "ground_state": {"method": "r²SCAN+rVV10", "program": "our DFT code", "energy_above_hull_meV_per_atom": 24, "magnetic_order": "none"}, "notes_on_the_results": {"notes": ["VASP then ran HSE06 on two of the defect's structures and on the perfect cell, with the atoms held. Those are the states that were stable in r²SCAN or might become so, and the hybrid hasn't tested any other charge. The valence-band top is the perfect cell's highest level, moved by r²SCAN's step from its k-point to the true top, and the gap of 0.9 eV is HSE06's by our DFT code. These values leave out spin–orbit coupling, which hardly changes the ground state's gap.", "As the Fermi level rises through the gap, the defect's charge goes from +1 to 0. (+1/0) lies 0.06 eV above the valence-band top and 0.84 eV below the conduction-band bottom. No negative state was found to be stable in the gap.", "Counting from the valence-band top, the study from r²SCAN+rVV10's energies, in the same gap, has no level in the gap.", "At a charge of +1, with one unpaired electron and 62% of the atoms' spin on one Sn, two S and one Se, its nearest Sn (at first 2.54 Å away) moves about 0.3 Å inwards, its 2 nearest Ag (at first 2.65 Å away) move about 0.55 Å outwards, and its nearest Cd (at first 2.65 Å away) moves about 0.7 Å outwards. At a charge of 0, its nearest Sn (at first 2.54 Å away) moves about 0.6 Å inwards, its 2 nearest Ag (at first 2.65 Å away) move about 0.55 Å outwards, and its nearest Cd (at first 2.65 Å away) moves about 0.55 Å outwards.", "No run was made at a negative charge, since the search stops where PBEsol shows no level of the defect's own for more electrons, so such a state isn't ruled out.", "The level (+1/0) lies so near the valence-band top that the charge +1 may not be stable."]}, "run_times": {"this_property": ["Our DFT code, r²SCAN single point, 2 runs (8 atoms): 11 s (45 k-points) and 28 s (180 k-points) on 4 vCPUs (AMD EPYC).", "Our DFT code, r²SCAN single point with band energies, 3 runs (8 atoms, 128 k-points): from 12 s (bands at 4 k-points) to 45 s (bands at 110 k-points) on 4 vCPUs (AMD EPYC), summing to 77 s.", "Our DFT code, HSE06 single point with band energies (8 atoms, 75 k-points, bands at 1 k-point): 93 s on 16 vCPUs (AMD EPYC).", "Our DFT code, HSE06 single point (8 atoms, 75 k-points): 62 s on 16 vCPUs (AMD EPYC).", "Our DFT code, r²SCAN single point with band energies (8 atoms, 5×5×5 k-mesh, bands at 4 k-points): 15 s on 4 vCPUs (AMD EPYC).", "Our DFT code, r²SCAN DFPT permittivity and Born charges with their ground state (8 atoms, 45 k-points): 8.3 min on 4 vCPUs (AMD EPYC).", "Our DFT code, r²SCAN DFPT Γ-point phonons with their ground state (8 atoms, 45 k-points): 12 min on 16 vCPUs (AMD EPYC).", "pydefect, finite-size charge corrections, 7 runs: 2 to 4 s each on 4 vCPUs (AMD EPYC), summing to 17 s.", "Its runs, timed or not, include those on the perfect crystal, and the semilocal search for the defect's structures."]}}